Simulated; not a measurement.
{"formula": "ZrTi4Mn5", "space_group": "P4/mmm", "property": "optical response and colour of a metal", "method": {"name": "r²SCAN", "program": "dft", "known_error": "In our tests on 21 metals, its reflectance near 633 nm missed the measured one by 4 percentage points in the median, but by 19 to 28 in copper, TiN and AuAl₂, and in an earlier test by 38 in VN."}, "notes": ["The spectrum is that of independent particles, without local fields or spin–orbit coupling. The free electrons' damping isn't calculated, but taken as 0.1 eV. The transitions between bands are smeared by 0.1 eV, and their lifetimes, which would smooth peaks and dips, are left out.", "A reflectance is a flat surface's at normal incidence, and the colour is that of its mirror reflection in daylight. They and ε are means over polarisations. The film is free-standing and has that mean ε, and the sunlight is AM1.5G. The sphere is far smaller than the wavelength, and a value for a range is a mean over photon energy. The dip is the lowest clear local minimum from 390 to 750 nm, and its place is only rough.", "These are the figures of the magnetic order that is given, and can change much with that order. The plasma energy and colour can be far off if the moments are false.", "The lowest plasmon is taken as the first energy at which ε₁ rises through zero with an ε₂ under 2, or under 5 if that zero is sharp. The strongest peak of energy loss can lie far higher. Over 8 eV ε₁ often grazes zero, so the plasmon can be many eV wide, and another zero could have counted. Its energy hasn't been tested against measurement.", "The remaining notes are on the crystal's structure and ground state.", "r²SCAN can give a metal moments that are too large, or that the real one lacks, and can choose the wrong order.", "r²SCAN's large moments on Mn made several metals' volumes over 5% too large in our tests."], "structure": {"cell": {"a": 3.05, "c": 16.294}, "sites": [["Zr", "1a", 0, 0, 0], ["Ti", "2g", 0, 0, 0.223], ["Ti", "2g", 0, 0, 0.4025], ["Mn", "1d", 0.5, 0.5, 0.5], ["Mn", "2h", 0.5, 0.5, 0.1237], ["Mn", "2h", 0.5, 0.5, 0.313]], "relaxed_in": "r²SCAN", "starting_structure": "a calculated one from the Alexandria database"}, "values": {"unscreened_plasma_energy_of_free_electrons_eV": 4.13, "least_unscreened_plasma_energy_over_polarisations_eV": 1.54, "polarisation_of_plasmon_and_onset": "across c", "lowest_plasmon_eV": 9.58, "interband_onset_eV": null, "reflectance_percent": {"450 nm": 45, "550 nm": 43, "633 nm": 46, "650 nm": 47}, "permittivity_at_633_nm": {"ε1": 0.96, "ε2": 13}, "dip_in_reflectance": {"wavelength_nm": 550, "reflectance_percent": 43}, "interband_ε2": {"0.5 eV": 68, "0.75 eV": 58, "1 eV": 41, "1.25 eV": 25, "1.5 eV": 18, "2 eV": 13, "3 eV": 16, "5 eV": 9.3}, "colour_CIELAB": {"L*": 72, "a*": 2, "b*": -1, "C*": 2}, "sunlight_absorbed_by_an_opaque_piece_percent": 42, "daylight_through_a_10_nm_film_percent": 31, "width_of_hyperbolic_range_eV": 0.0, "absorption_of_a_small_sphere_in_water_um2_per_um3": {"400 to 700 nm": 14, "700 to 1350 nm": 6.4}, "mean_interband_ε2_from_800_to_2500_nm": 40}, "ground_state": {"method": "r²SCAN", "program": "dft", "energy_above_hull_meV_per_atom": 25, "magnetic_order": "ferrimagnetic"}, "notes_on_the_results": {"notes": ["The free electrons' plasma energy is 4.13 eV (4.9 across c and 1.5 along c). The plasmon is given for light polarised across c, where the crystal conducts best. That polarisation's ε₁ first rises through zero at 1.85 eV, but with an ε₂ of 13 that is too damped to count as a plasmon. The lowest zero that is sharp, or has little loss, is the plasmon at 9.58 eV.", "Up to 8 eV, the mean ε₂ of the transitions between bands has a local peak of 22 at 3.9 eV. For light polarised across c, the ε₂ of the transitions between bands is already over 1 at 0.3 eV, the lowest energy that is looked at, so no onset is given. A clear window, in which it stays under 1 just above the plasmon, is looked for only where the plasmon lies under 5 eV.", "At 633 nm, by axis, ε is 1.7 + 13i across c and −0.61 + 14i along c. Depending on the polarisation, it reflects 44% across c and 49% along c, a contrast of 4 points by the unrounded values.", "The absorption of a small sphere of it in water has no strong, clear peak between 0.5 and 5 eV, but rises to 50 μm² per μm³ by 5 eV. The sphere's plasmon needs ε₁ near −3.5 and a small ε₂.", "From 0.43 eV to 0.78 eV, ε₁ is negative for one polarisation and positive for another, and that is the widest of several such stretches. But to count as hyperbolic it has to be larger in size than ε₂ in both, and no such range is 0.05 eV wide. Within that stretch it comes nearest at 0.60 eV, where ε is −56 + 60i across c and 19 + 85i along c."]}, "run_times": {"this_property": ["r²SCAN single point with independent-particle optics (10 atoms, 576 k-points, 288-point k-mesh for the optics, 171 bands, k·p interpolation between the k-points, spin-polarised): 3.5 min on 4 vCPUs (AMD EPYC)."]}}